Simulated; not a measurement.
{"formula": "Li2ZnGeF6", "space_group": "R3", "property": "refractive index and optical absorption", "method": {"name": "r²SCAN by independent particles, moved to HSE06's gap, without excitons, local fields, phonons or spin–orbit coupling", "program": "dft", "known_error": "In our tests on 54 crystals with direct gaps over 1.2 eV, it missed the refractive index measured below the gap by 3% on average, while Abbe numbers were about a quarter too high, and absorption near the edge was often only half the measured."}, "notes": ["The onsets rest on HSE06's gap, which is too narrow in such halides, and leave out excitons, which lower a real edge and so take back part of that error. In our tests on five, that gap lay from 1.5 eV under the measured edge of absorption to 0.3 above it.", "Coordinates of k are in the reciprocal axes of the conventional cell.", "The remaining notes are on the crystal's structure and ground state.", "The gap of a halide in r²SCAN is typically 25 to 35% too narrow, by our tests."], "values": {"refractive_index_at_long_wavelengths": 1.63, "electronic_permittivity": 2.66, "refractive_index_at_589_nm": 1.66, "refractive_index_at_589_nm_by_polarisation": {"across c": 1.66, "along c": 1.65}, "birefringence_at_long_wavelengths": 0.009, "birefringence_at_589_nm": 0.008, "abbe_number": 36, "onset_of_direct_absorption_at_1_per_μm_eV": 5.48, "onset_above_band_gap_eV": 0.21, "onset_of_direct_absorption_at_10_per_μm_eV": 5.95, "direct_absorption_at_589_nm_per_μm": 0, "efficiency_of_an_ideal_solar_cell_0.5_μm_thick_by_direct_absorption_percent": 0.0}, "structure": {"cell": {"a": 5.265, "c": 13.821}, "sites": [["Li", "3a", 0, 0, 0], ["Li", "3a", 0, 0, 0.4911], ["Zn", "3a", 0, 0, 0.2017], ["Ge", "3a", 0, 0, 0.7067], ["F", "9b", -0.0001, 0.305, 0.6022], ["F", "9b", 0.0215, 0.606, 0.7676]], "relaxed_in": "r²SCAN", "starting_structure": "a calculated one from the Alexandria database"}, "ground_state": {"method": "r²SCAN", "program": "dft", "energy_above_hull_meV_per_atom": 136, "magnetic_order": "none"}, "notes_on_the_results": {"notes": ["Every transition is moved up by 0.99 eV, which makes the least direct gap 5.48 eV, as in HSE06. The band gap in HSE06 is 5.27 eV, and without phonons nothing is absorbed between the two.", "The transition across r²SCAN's least direct gap, at the zone-boundary point k = (0, 0, 1.5), is allowed: its Kane energy 2|p|²/m is 1.84 eV, as a mean over polarisations (0.00 across c and 5.5 along c).", "Some polarisation reaches 1 per μm at 5.48 eV, and at 5.98 eV all of them do, a spread of 0.50 eV. By axis, it is first reached at 5.98 eV across c and 5.48 eV along c.", "Up to 12 eV, the mean ε₂, smoothed by 0.1 eV, has peaks of 3.9 at 6.3 eV, 2.8 at 7.2 eV and 2.8 at 9.0 eV."]}, "run_times": {"this_property": ["HSE06 single point (10 atoms, 4×4×4 k-mesh): 13 s on 16 vCPUs (Intel Xeon).", "r²SCAN single point with independent-particle optics (10 atoms, 162 k-points, 81-point k-mesh for the optics, 64 bands, k·p interpolation between the k-points): 24 s on 4 vCPUs (Intel Xeon).", "r²SCAN single point with independent-particle optics (10 atoms, 162 k-points, 1 k-point for the optics, 17 empty bands): 18 s on 4 vCPUs (Intel Xeon).", "Together these used 6.3 vCPU-minutes."]}}